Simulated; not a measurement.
{"material": "amorphous SiO₂/largely crystalline HfO₂ with an oxide layer of 75% Na and 25% Li", "family": "dipole layers between amorphous silica and largely crystalline hafnia", "design": {"dopant": "Li", "codopant": "Na", "share": 75}, "added_cations_1e14_per_cm2": {"Li": 1.81, "Na": 5.44}, "method": "Learned potentials made this structure. NEP89 quenched the two films, and PET-MAD relaxed them, and then, with every mass set to 25 u, melted the middle of the stack at 5000 K, held it at 3200 K for 4.5 ps, cooled it to 1400 K in 9 ps and then to 100 K, and relaxed it. r²SCAN at 500 eV (PAW, Γ point, dipole correction) then relaxed it for up to 12 steps, towards 0.12 eV/Å. Atoms tagged 0 stayed where the potentials put them, and those tagged 2 moved as one body. The undoped stacks' and crystalline oxides' values were calculated beforehand in the DFT code, with the same PAW files. A threshold shift is the vacuum step of a blank, which is the same stack with a layer of HfO₂, less this stack's.", "check_against_measurements": "This method missed its check: for six elements, differences between mean shifts were 0.32 V off, where 0.25 was allowed and predicting no change gives 0.44. That supports a large change's direction, and not its size. The other quantities are unchecked. No measured shift was compared for Li. No measured shift was compared for Na.", "limits": "There is no silicon channel, gate metal or fixed charge, and the layer was put at the interface by hand. The potentials have no explicit long-range electrostatics. PET-MAD's energies favour large dipoles more than r²SCAN's do, so it probably exaggerates differences between layers. The slab's free faces can set its gap. The melt's height is fixed by an assumed volume for each oxide, which the added thickness mostly repeats.", "note": "This is one small glass. Its step scatters from glass to glass by 0.6 to 1.2 V, depending on the layer, so only the mean of many is a prediction. A state's shares are as the DFT code divides it among the atoms, and another division would give other shares.", "zero_of_the_shifts": "The blank only adds HfO₂ to HfO₂, which should shift nothing, yet its vacuum step lies 0.26 ± 0.05 V from that of the stack with no layer, for an unknown cause. So the zero of these shifts is unsure by about that much, and those from the blank were mostly more negative than the measured ones.", "threshold_shift_of_all_cells_V": {"mean": -1.454, "standard_error": 0.088, "cells": 125, "mean_from_the_stack_with_no_layer": -1.189}, "r2SCAN": {"vacuum_step_hafnia_less_silica_eV": -0.339, "slab_gap_eV": 4.247, "highest_filled_state_shares": {"O": 0.93, "Si": 0.03, "Hf": 0.0, "Na": 0.02, "Li": 0.02}, "lowest_empty_state_shares": {"O": 0.6, "Si": 0.21, "Hf": 0.05, "Na": 0.12, "Li": 0.02}, "threshold_shift_V": -0.457, "largest_force_left_eV_per_angstrom": 0.174, "dopants": {"Li": {"effective_coordination_number": 2.63, "oxygen_bond_angstrom": 1.94, "share_of_its_oxygens_on_Si": 1.0, "share_of_its_oxygens_on_Hf": 0.0}, "Na": {"effective_coordination_number": 4.32, "oxygen_bond_angstrom": 2.39, "share_of_its_oxygens_on_Si": 0.5, "share_of_its_oxygens_on_Hf": 0.62}}, "Si_O_Si_bridges": 45, "oxygens_on_one_Si": 7, "O_O_bonds": 0}, "structure_from_the_learned_potentials": {"cell_angstrom": [10.5, 10.5, 28.0], "elements": "O Si O O Si O O O Si O O O Si Si O O Si O O Si Si Si O O O O O O O Si Si O O Si O Si Si O Si O O O O O O O Si O O Si O Si O Si O Si O O O Si O O O Si O O Si Si O O O O O O Hf O O Hf O Hf O Hf O O Hf O O O O O O Hf O O Hf Hf O O Hf O Hf O O O O O O Hf Hf Hf O Hf O Hf Hf O Hf O O O O Hf O O O Hf Hf O O Hf O O O Hf O O Hf O O O Hf O O O Na Na O Na Na O O Li Li Na O Na", "tags": "111010011110011110000000011011011100110100001000111110100110100100001011222122221211212122112121111122112111112221121122112212211222121112221221111111111111", "positions_angstrom": [[0.841, 9.398, 12.177], [10.494, 0.022, 11.47], [5.964, 6.138, 9.368], [5.727, 4.44, 7.519], [4.427, 6.68, 13.378], [9.86, 3.636, 6.119], [4.069, 10.345, 7.857], [7.552, 7.948, 10.747], [0.932, 2.113, 13.151], [6.74, 3.719, 9.806], [4.18, 5.144, 12.968], [3.89, 1.062, 5.515], [5.192, 7.603, 6.303], [6.348, 0.892, 12.613], [0.782, 5.099, 10.316], [3.241, 5.693, 9.345], [1.65, 6.165, 9.486], [2.062, 2.992, 5.868], [9.553, 6.292, 6.277], [6.739, 4.906, 8.676], [4.602, 10.347, 6.312], [10.162, 10.208, 6.745], [0.714, 2.523, 8.055], [4.682, 3.587, 5.431], [3.867, 2.398, 7.774], [6.43, 9.786, 12.374], [2.311, 1.323, 12.749], [0.279, 1.008, 5.947], [8.742, 2.064, 9.311], [8.492, 8.71, 9.636], [3.622, 2.554, 6.154], [1.772, 7.581, 10.361], [6.804, 1.5, 13.998], [7.049, 8.282, 12.297], [6.201, 0.14, 6.48], [4.479, 6.776, 9.147], [3.046, 8.264, 11.189], [0.646, 1.115, 10.371], [4.22, 1.172, 8.799], [3.391, 1.564, 10.144], [7.399, 4.626, 5.543], [4.439, 8.884, 5.605], [8.222, 4.952, 7.99], [5.248, 6.187, 5.508], [5.853, 1.354, 9.195], [1.017, 6.368, 7.984], [5.783, 4.693, 5.926], [9.318, 7.638, 8.612], [9.201, 4.508, 12.1], [0.225, 4.832, 11.888], [3.254, 9.845, 11.256], [3.392, 0.873, 11.644], [10.148, 1.243, 12.566], [8.778, 4.847, 6.443], [5.908, 7.245, 12.875], [7.301, 9.563, 6.982], [8.658, 9.953, 6.204], [0.729, 6.073, 12.777], [3.259, 7.654, 12.666], [10.303, 7.266, 7.368], [7.226, 1.634, 11.406], [10.142, 0.188, 8.299], [4.367, 7.405, 7.673], [7.172, 2.128, 9.86], [7.586, 9.566, 8.585], [0.325, 8.695, 6.714], [10.347, 1.604, 9.066], [0.586, 2.57, 6.439], [1.189, 3.556, 12.412], [6.732, 8.081, 6.58], [9.317, 9.738, 10.612], [4.348, 7.867, 10.292], [8.833, 9.427, 20.555], [5.334, 6.704, 20.754], [1.835, 8.178, 22.14], [10.331, 8.142, 18.215], [3.576, 1.782, 22.564], [0.081, 0.342, 21.034], [5.327, 4.175, 20.557], [0.081, 5.591, 21.041], [7.069, 5.305, 18.912], [5.336, 8.177, 22.144], [3.52, 2.873, 18.407], [1.854, 5.207, 16.76], [7.082, 0.34, 21.041], [3.573, 10.179, 18.843], [7.08, 1.78, 22.569], [5.527, 2.638, 16.677], [0.084, 9.473, 22.507], [1.832, 6.704, 20.752], [8.88, 5.507, 16.976], [6.907, 6.617, 17.345], [1.83, 1.454, 20.748], [7.245, 8.129, 18.655], [8.828, 2.927, 22.145], [1.678, 9.504, 18.354], [7.606, 7.793, 15.941], [4.009, 6.842, 14.945], [8.996, 8.887, 15.044], [8.66, 10.367, 16.717], [1.828, 2.926, 22.141], [7.087, 9.474, 22.517], [3.591, 5.428, 18.819], [10.335, 10.339, 14.877], [3.583, 7.034, 22.564], [5.635, 10.447, 16.809], [1.616, 0.313, 16.887], [5.34, 3.86, 18.336], [7.032, 1.423, 17.084], [3.623, 6.418, 16.895], [0.08, 1.779, 22.565], [3.582, 5.591, 21.039], [8.833, 6.704, 20.753], [10.439, 1.278, 16.262], [1.901, 3.978, 18.47], [8.831, 1.457, 20.752], [0.261, 6.534, 17.119], [0.297, 2.868, 17.94], [3.586, 9.476, 22.515], [0.085, 7.031, 22.568], [7.169, 2.822, 18.599], [8.805, 9.407, 18.513], [5.339, 9.424, 20.559], [5.332, 1.453, 20.755], [5.411, 5.25, 16.798], [8.835, 8.178, 22.142], [7.081, 5.589, 21.042], [8.724, 2.521, 16.579], [10.343, 7.48, 15.376], [3.581, 0.34, 21.038], [7.071, 4.222, 22.518], [1.838, 9.425, 20.554], [5.028, 7.661, 17.58], [5.328, 2.928, 22.143], [7.116, 0.21, 18.906], [10.49, 0.1, 18.95], [5.458, 9.396, 18.421], [8.822, 4.176, 20.56], [7.086, 7.03, 22.569], [1.828, 4.175, 20.558], [8.937, 3.901, 18.26], [0.074, 4.222, 22.514], [3.577, 4.225, 22.515], [0.139, 5.321, 18.892], [8.487, 2.694, 13.078], [5.368, 3.406, 14.575], [2.154, 7.796, 17.305], [1.656, 8.945, 14.307], [4.214, 4.018, 10.975], [0.718, 2.374, 14.724], [8.381, 8.225, 13.229], [2.254, 5.14, 13.434], [0.33, 7.68, 11.961], [3.71, 1.2, 16.909], [4.79, 1.336, 12.304], [9.128, 5.982, 13.924]]}, "structure_after_r2SCAN": {"cell_angstrom": [10.5, 10.5, 28.0], "elements": "O Si O O Si O O O Si O O O Si Si O O Si O O Si Si Si O O O O O O O Si Si O O Si O Si Si O Si O O O O O O O Si O O Si O Si O Si O Si O O O Si O O O Si O O Si Si O O O O O O Hf O O Hf O Hf O Hf O O Hf O O O O O O Hf O O Hf Hf O O Hf O Hf O O O O O O Hf Hf Hf O Hf O Hf Hf O Hf O O O O Hf O O O Hf Hf O O Hf O O O Hf O O Hf O O O Hf O O O Na Na O Na Na O O Li Li Na O Na", "tags": "111010011110011110000000011011011100110100001000111110100110100100001011222122221211212122112121111122112111112221121122112212211222121112221221111111111111", "positions_angstrom": [[1.262, 9.265, 11.784], [10.712, -0.102, 11.291], [5.962, 6.135, 9.36], [5.727, 4.44, 7.519], [4.375, 6.648, 13.044], [9.86, 3.636, 6.119], [4.069, 10.345, 7.857], [7.511, 7.904, 10.576], [1.06, 1.958, 13.034], [6.757, 3.71, 9.797], [4.099, 5.153, 12.522], [3.89, 1.062, 5.515], [5.192, 7.603, 6.303], [6.496, 0.772, 12.622], [0.827, 4.911, 10.178], [3.266, 5.626, 9.23], [1.682, 6.065, 9.438], [2.062, 2.992, 5.868], [9.553, 6.292, 6.277], [6.739, 4.906, 8.676], [4.602, 10.347, 6.312], [10.162, 10.208, 6.745], [0.714, 2.523, 8.055], [4.682, 3.587, 5.431], [3.867, 2.398, 7.774], [6.537, 9.698, 12.279], [2.463, 1.192, 12.732], [0.279, 1.008, 5.947], [8.765, 2.044, 9.346], [8.52, 8.693, 9.59], [3.622, 2.554, 6.154], [1.698, 7.456, 10.297], [7.089, 1.149, 14.055], [7.065, 8.173, 12.124], [6.201, 0.14, 6.48], [4.479, 6.776, 9.147], [2.822, 8.402, 11.153], [0.786, 1.047, 10.246], [4.22, 1.172, 8.799], [3.518, 1.664, 10.195], [7.399, 4.626, 5.543], [4.439, 8.884, 5.605], [8.222, 4.952, 7.99], [5.248, 6.187, 5.508], [5.88, 1.351, 9.199], [1.017, 6.368, 7.984], [5.783, 4.693, 5.926], [9.318, 7.638, 8.612], [9.261, 4.2, 11.984], [0.26, 4.615, 11.735], [3.533, 9.884, 11.081], [3.593, 0.858, 11.642], [10.329, 1.015, 12.436], [8.778, 4.847, 6.443], [5.897, 7.174, 12.659], [7.301, 9.563, 6.982], [8.658, 9.953, 6.204], [0.714, 5.883, 12.606], [3.197, 7.741, 12.607], [10.303, 7.266, 7.368], [7.289, 1.621, 11.445], [10.142, 0.188, 8.299], [4.367, 7.405, 7.673], [7.188, 2.126, 9.898], [7.586, 9.566, 8.585], [0.325, 8.695, 6.714], [10.347, 1.604, 9.066], [0.586, 2.57, 6.439], [1.283, 3.379, 12.257], [6.732, 8.081, 6.58], [9.456, 9.591, 10.607], [4.178, 7.807, 10.291], [8.919, 9.132, 20.063], [5.42, 6.409, 20.262], [1.921, 7.883, 21.648], [10.387, 7.877, 17.76], [3.662, 1.487, 22.071], [0.166, 0.046, 20.541], [5.413, 3.879, 20.065], [0.167, 5.295, 20.548], [7.186, 4.992, 18.416], [5.422, 7.882, 21.652], [3.584, 2.587, 17.896], [1.934, 4.937, 16.308], [7.168, 0.045, 20.549], [3.666, 9.922, 18.376], [7.166, 1.484, 22.077], [5.512, 2.422, 16.084], [0.17, 9.178, 22.015], [1.918, 6.408, 20.26], [8.971, 5.216, 16.463], [6.969, 6.364, 16.919], [1.916, 1.159, 20.256], [7.315, 7.843, 18.226], [8.914, 2.631, 21.652], [1.772, 9.226, 17.904], [7.747, 7.52, 15.55], [4.053, 6.596, 14.631], [9.148, 8.66, 14.7], [8.739, 10.122, 16.252], [1.914, 2.631, 21.649], [7.173, 9.178, 22.025], [3.67, 5.125, 18.373], [10.515, 10.07, 14.521], [3.669, 6.739, 22.071], [5.695, 10.167, 16.272], [1.791, -0.022, 16.409], [5.408, 3.552, 17.832], [7.036, 1.191, 16.313], [3.686, 6.161, 16.547], [0.166, 1.484, 22.073], [3.668, 5.296, 20.546], [8.919, 6.409, 20.261], [10.519, 0.948, 16.026], [1.962, 3.68, 17.992], [8.917, 1.162, 20.259], [0.33, 6.259, 16.687], [0.351, 2.551, 17.566], [3.672, 9.181, 22.023], [0.171, 6.736, 22.076], [7.199, 2.523, 17.968], [8.838, 9.138, 18.048], [5.425, 9.129, 20.066], [5.418, 1.158, 20.263], [5.482, 4.992, 16.338], [8.921, 7.882, 21.649], [7.167, 5.294, 20.55], [8.836, 2.284, 16.055], [10.477, 7.247, 14.971], [3.667, 0.045, 20.546], [7.157, 3.927, 22.026], [1.924, 9.13, 20.062], [5.11, 7.403, 17.172], [5.414, 2.633, 21.651], [7.189, -0.07, 18.408], [10.56, -0.14, 18.394], [5.545, 9.176, 17.94], [8.908, 3.881, 20.068], [7.171, 6.735, 22.077], [1.914, 3.88, 20.066], [8.967, 3.613, 17.754], [0.159, 3.927, 22.022], [3.663, 3.93, 22.023], [0.212, 5.034, 18.411], [8.758, 2.51, 13.374], [5.149, 3.755, 14.291], [2.223, 7.533, 16.87], [1.937, 8.768, 14.426], [4.082, 3.961, 10.632], [0.766, 2.209, 14.579], [8.476, 8.012, 12.916], [2.27, 5.057, 13.231], [0.33, 7.533, 11.914], [3.784, 0.95, 16.35], [4.942, 1.276, 12.433], [9.079, 5.747, 13.75]]}, "run_times": ["melt and quench of 2 cells with the learned potential PET-MAD, 64 runs (156 atoms): 2,071 to 7,393 s each on 4 vCPUs (AMD EPYC, Intel Xeon).", "r²SCAN relaxation, 126 runs (156 atoms): 105 to 1,042 s each on 16 vCPUs (AMD EPYC, Intel Xeon).", "HSE06 single point, 4 runs (156 atoms): 309 to 415 s each on 16 vCPUs (AMD EPYC)."]}